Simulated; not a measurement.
{"formula": "La3Ni4Zn7", "space_group": "C2/m", "property": "plasma frequency and Fermi velocity", "method": {"name": "r²SCAN", "program": "The DFT code and BoltzTraP2 26.3.1", "known_error": "In our tests on 28 metals, its plasma frequencies missed the measured ones by 13% in the median and were mostly too high, most of all in the magnets Fe and FeSn, at 1.7 and 2.6 times the measured."}, "notes": ["BoltzTraP2 interpolated the bands from 4730 irreducible k-points. The sums over the Fermi surface are at 300 K, without spin–orbit coupling. The plasma frequency is Drude's, unscreened. All electrons are taken to have one mean free path λ, which isn't calculated. Correlations that make electrons heavier are left out."], "structure": {"cell": {"a": 14.986, "b": 4.284, "c": 9.113, "beta": 123.12}, "sites": [["La", "2a", 0, 0, 0], ["La", "4i", 0.3021, 0, 0.2982], ["Ni", "4i", 0.1067, 0, 0.8243], ["Ni", "4i", 0.3253, 0, 0.694], ["Zn", "2c", 0, 0, 0.5], ["Zn", "4i", 0.1355, 0, 0.408], ["Zn", "4i", 0.3233, 0, 0.9825], ["Zn", "4i", 0.4946, 0, 0.7133]], "relaxed_in": "r²SCAN", "starting_structure": "a calculated one from the Alexandria database"}, "values": {"plasma_frequency_eV": 3.26, "rms_fermi_velocity_1e5_m_per_s": 3.52, "resistivity_times_mean_free_path_1e-16_ohm_m2": 17.6, "lowest_plasma_frequency_eV": 2.49, "highest_plasma_frequency_eV": 3.98, "resistivity_times_mean_free_path_along_best_axis_1e-16_ohm_m2": 12.6, "resistivity_times_mean_free_path_along_worst_axis_1e-16_ohm_m2": 26.8}, "ground_state": {"method": "r²SCAN", "program": "dft", "energy_above_hull_meV_per_atom": 66, "magnetic_order": "none"}, "notes_on_the_results": {"notes": ["The plasma frequency is 3.98 eV along b, 3.13 at 3° from the normal to the bc plane and 2.49 at 3° from c, with a root mean square of 3.26. On their own k-mesh, these sums have 0.57 states per eV and atom at the Fermi level.", "The resistivity times λ is 12.6 × 10⁻¹⁶ Ω m² along b, 18.6 at 3° from the normal to the bc plane and 26.8 at 3° from c, with a harmonic mean of 17.6."]}, "run_times": {"this_property": ["r²SCAN single point with band energies, 13 runs (14 atoms, 200 k-points): from 15 s (bands at 242 k-points) to 1.9 min (bands at 845 k-points) on 16 vCPUs, summing to 13 min.", "BoltzTraP2, band interpolation and Boltzmann transport, 4 runs (14 atoms): from 3 s (8 bands, 85 irreducible k-points) to 17 s (9 bands, 1,690 irreducible k-points) on 4 vCPUs (AMD EPYC), summing to 27 s.", "BoltzTraP2, band interpolation and Boltzmann transport (14 atoms, 9 bands, 4,730 irreducible k-points): 57 s on 32 vCPUs (AMD EPYC).", "Together these used 4.0 vCPU-hours."]}}